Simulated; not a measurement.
{"formula": "NaMg2(SO3)2(OH)·H2O", "space_group": "P-1", "property": "band gap", "method": {"name": "HSE06, without phonons or spin–orbit coupling, but for the values that name the coupling", "program": "dft"}, "notes": ["HSE06's band edges were sought on its k-mesh, at points where the ground state's bands lie at or near their edges, and where its own levels pointed to a narrower gap. So a place that symmetry doesn't fix is usually taken from those bands, and is only rough.", "Coordinates of k are in the reciprocal axes of the conventional cell."], "values": {"band_gap_eV": 6.48, "gap_type": "indirect", "valence_top_at": "Γ", "conduction_bottom_at": "near k = (−0.54, 0.33, 0.18)", "least_direct_gap_eV": 6.55, "least_direct_gap_at": "near k = (0.41, −0.58, 0.17)", "band_gap_with_spin_orbit_eV": 6.48}, "structure": {"cell": {"a": 6.278, "b": 7.675, "c": 8.815, "alpha": 100.29, "beta": 109.63, "gamma": 112.26}, "sites": [["Na", "2i", 0.0679, 0.178, 0.4141], ["Mg", "1a", 0, 0, 0], ["Mg", "1d", 0.5, 0, 0], ["Mg", "2i", 0.3186, 0.8273, 0.3102], ["H", "2i", 0.0518, 0.5567, 0.7679], ["H", "2i", 0.1167, 0.7133, 0], ["H", "2i", 0.1992, 0.4439, 0.2296], ["S", "2i", 0.2571, 0.2582, 0.7999], ["S", "2i", 0.4359, 0.6964, 0.6534], ["O", "2i", 0.0156, 0.8319, 0.3449], ["O", "2i", 0.0987, 0.5168, 0.2141], ["O", "2i", 0.2138, 0.8542, 0.0722], ["O", "2i", 0.2337, 0.0865, 0.8756], ["O", "2i", 0.2861, 0.2509, 0.2307], ["O", "2i", 0.322, 0.7466, 0.7734], ["O", "2i", 0.4054, 0.2444, 0.6977], ["O", "2i", 0.4698, 0.8596, 0.5711]], "relaxed_in": "r²SCAN+rVV10", "starting_structure": "a calculated one from the Materials Project"}, "ground_state": {"method": "r²SCAN+rVV10", "program": "dft", "energy_above_hull_meV_per_atom": 50, "band_gap_eV": 5.35, "magnetic_order": "none"}, "notes_on_the_results": {"notes": ["Spin–orbit coupling doesn't change the gap in r²SCAN on this structure, and so is taken not to change HSE06's."], "on_the_method": {"known_error": "In our tests on 19 crystals other than halides to which it gave over 6 eV, HSE06 missed the measured gap, mostly an edge of absorption, by 0.65 eV on average, and was usually too narrow."}}, "run_times": {"this_property": ["HSE06 single point with band energies (32 atoms, 3×3×3 k-mesh, bands at 9 k-points): 68 s on 16 vCPUs (AMD EPYC).", "r²SCAN single point, 2 runs (32 atoms): 9 s (36 k-points) and 15 s (120 k-points) on 16 vCPUs (AMD EPYC).", "r²SCAN single point with band energies, 3 runs (32 atoms, 36 k-points): from 9 s (bands at 15 k-points) to 21 s (bands at 125 k-points) on 16 vCPUs (AMD EPYC), summing to 42 s.", "r²SCAN+SOC single point with band energies (32 atoms, 36 k-points, with a search for the band edges over many further k-points): 29 s on 16 vCPUs (AMD EPYC).", "Together these used 43 vCPU-minutes.", "Of these, the runs added for a study of the band edges with spin–orbit coupling (methods run: r²SCAN, r²SCAN+SOC) used 25 vCPU-minutes.", "A calculation may also rest on runs that weren't added for it."]}}